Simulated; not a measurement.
{"material": "amorphous SiO₂/largely crystalline HfO₂ with an oxide layer of 50% Be and 50% Ga", "family": "dipole layers between amorphous silica and largely crystalline hafnia", "design": {"dopant": "Be", "codopant": "Ga", "share": 50}, "added_cations_1e14_per_cm2": {"Be": 3.63, "Ga": 3.63}, "method": "Learned potentials made this structure. NEP89 quenched the two films, and PET-MAD relaxed them, and then, with every mass set to 25 u, melted the middle of the stack at 5000 K, held it at 3200 K for 4.5 ps, cooled it to 1400 K in 9 ps and then to 100 K, and relaxed it. r²SCAN at 500 eV (PAW, Γ point, dipole correction) then relaxed it for up to 12 steps, towards 0.12 eV/Å. Atoms tagged 0 stayed where the potentials put them, and those tagged 2 moved as one body. The undoped stacks' and crystalline oxides' values were calculated beforehand in the DFT code, with the same PAW files. A threshold shift is the vacuum step of a blank, which is the same stack with a layer of HfO₂, less this stack's.", "check_against_measurements": "This method missed its check: for six elements, differences between mean shifts were 0.32 V off, where 0.25 was allowed and predicting no change gives 0.44. That supports a large change's direction, and not its size. The other quantities are unchecked. No measured shift was compared for Be. No measured shift was compared for Ga.", "limits": "There is no silicon channel, gate metal or fixed charge, and the layer was put at the interface by hand. The potentials have no explicit long-range electrostatics. PET-MAD's energies favour large dipoles more than r²SCAN's do, so it probably exaggerates differences between layers. The slab's free faces can set its gap. The melt's height is fixed by an assumed volume for each oxide, which the added thickness mostly repeats.", "note": "This is one small glass. Its step scatters from glass to glass by 0.6 to 1.2 V, depending on the layer, so only the mean of many is a prediction. A state's shares are as the DFT code divides it among the atoms, and another division would give other shares.", "zero_of_the_shifts": "The blank only adds HfO₂ to HfO₂, which should shift nothing, yet its vacuum step lies 0.26 ± 0.05 V from that of the stack with no layer, for an unknown cause. So the zero of these shifts is unsure by about that much, and those from the blank were mostly more negative than the measured ones.", "threshold_shift_of_all_cells_V": {"mean": 0.03, "standard_error": 0.076, "cells": 126, "mean_from_the_stack_with_no_layer": 0.293}, "r2SCAN": {"vacuum_step_hafnia_less_silica_eV": -1.738, "slab_gap_eV": 3.882, "highest_filled_state_shares": {"Si": 0.0, "O": 0.93, "Hf": 0.03, "Ga": 0.01, "Be": 0.02}, "lowest_empty_state_shares": {"Si": 0.02, "O": 0.5, "Hf": 0.09, "Ga": 0.38, "Be": 0.02}, "threshold_shift_V": -0.354, "largest_force_left_eV_per_angstrom": 0.11, "dopants": {"Be": {"effective_coordination_number": 2.93, "oxygen_bond_angstrom": 1.556, "share_of_its_oxygens_on_Si": 0.0, "share_of_its_oxygens_on_Hf": 0.9}, "Ga": {"effective_coordination_number": 3.45, "oxygen_bond_angstrom": 1.831, "share_of_its_oxygens_on_Si": 0.17, "share_of_its_oxygens_on_Hf": 0.67}}, "Si_O_Si_bridges": 46, "oxygens_on_one_Si": 4, "O_O_bonds": 0}, "structure_from_the_learned_potentials": {"cell_angstrom": [10.5, 10.5, 28.0], "elements": "Si O Si Si Si O O O O Si O O Si O O O O O Si O O Si O O Si Si O Si O Si O O O O Si O O Si O Si O O O Si Si O Si Si Si O Si O O O Si O O O O O O O O Si O O O O O Si O O O Hf Hf Hf Hf Hf Hf O Hf O Hf O O O O O Hf Hf O O O O Hf O O O Hf O O O O O Hf O O O O Hf Hf Hf Hf O O O O O O O O Hf O Hf O O O Hf O O O O Hf O O O O Hf O Hf O O Hf O O O Ga Ga Be O O Be O Be Ga Ga Be O O O O O", "tags": "111101100011101111100011001001100010010001111001001111000110010000110111121221211111212122211222211112121211212212112211112112211122112222221222111111111111111111", "positions_angstrom": [[9.398, 8.494, 11.653], [9.779, 10.056, 11.769], [6.587, 7.787, 11.629], [2.348, 7.372, 9.486], [8.864, 7.868, 6.298], [10.233, 2.089, 11.769], [1.482, 6.28, 10.336], [5.533, 2.681, 6.636], [7.373, 4.471, 5.996], [2.384, 2.802, 8.851], [3.612, 6.881, 14.65], [9.152, 3.704, 10.13], [5.719, 5.038, 11.594], [10.433, 10.126, 8.526], [4.47, 10.222, 10.626], [8.789, 1.07, 9.78], [9.312, 8.069, 10.094], [3.305, 1.75, 9.632], [8.03, 7.468, 9.319], [9.747, 3.645, 5.347], [7.304, 3.575, 8.44], [9.928, 2.061, 5.727], [6.761, 6.214, 11.876], [10.465, 7.43, 12.27], [4.35, 5.27, 8.756], [6.373, 3.944, 7.146], [2.754, 8.418, 10.666], [0.784, 9.171, 7.514], [3.167, 4.187, 8.636], [3.385, 5.573, 13.721], [0.23, 4.675, 11.865], [6.188, 0.344, 5.617], [8.029, 0.079, 7.462], [1.421, 7.861, 8.2], [0.014, 3.418, 10.902], [2.064, 2.247, 7.388], [4.922, 0.519, 7.969], [6.284, 2.108, 11.736], [10.311, 8.581, 6.377], [8.949, 4.845, 6.128], [3.718, 6.763, 8.835], [1.969, 6.022, 13.047], [7.915, 8.414, 12.334], [8.5, 4.506, 8.951], [4.675, 0.904, 9.559], [1.906, 10.106, 6.831], [2.13, 1.106, 6.255], [9.119, 0.984, 11.366], [5.07, 1.144, 6.469], [5.334, 5.141, 7.487], [3.839, 9.149, 11.661], [5.151, 8.275, 12.117], [5.903, 1.761, 10.19], [7.947, 5.886, 9.519], [7.746, 10.481, 5.856], [3.649, 1.097, 5.671], [9.071, 6.394, 5.623], [5.203, 4.976, 10.08], [6.556, 3.701, 11.919], [9.815, 1.931, 7.356], [0.899, 1.515, 5.256], [5.087, 1.85, 15.588], [9.45, 4.824, 7.685], [9.256, 0.728, 8.295], [8.181, 7.773, 7.783], [7.981, 8.925, 5.417], [4.434, 5.319, 12.512], [7.702, 1.346, 12.103], [8.751, 1.072, 5.139], [0.904, 6.141, 11.856], [6.711, 8.091, 10.021], [1.13, 3.113, 9.793], [8.863, 1.134, 19.199], [7.084, 9.148, 22.432], [4.794, 7.512, 17.51], [8.834, 6.564, 21.333], [5.331, 1.313, 21.33], [3.562, 4.598, 18.712], [5.332, 6.562, 21.334], [10.036, 0.392, 16.976], [7.102, 4.884, 18.673], [7.657, 5.945, 17.006], [6.955, 8.854, 15.325], [1.857, 6.359, 19.141], [1.831, 10.443, 22.801], [0.248, 2.815, 16.429], [0.087, 5.156, 20.853], [0.397, 8.439, 18.113], [0.083, 9.151, 22.432], [1.832, 6.563, 21.337], [0.079, 10.405, 20.848], [0.108, 6.245, 17.045], [4.963, 8.964, 15.85], [3.58, 10.4, 20.846], [0.083, 3.899, 22.434], [7.084, 2.426, 21.042], [1.83, 2.749, 22.858], [5.562, 6.371, 19.147], [8.929, 7.579, 17.736], [4.97, 9.026, 18.909], [9.055, 3.798, 18.582], [8.834, 8.0, 22.859], [7.644, 10.385, 14.471], [5.332, 10.441, 22.803], [6.872, 9.964, 18.782], [0.084, 7.681, 21.042], [7.051, 3.389, 17.216], [5.385, 3.728, 18.988], [8.83, 10.442, 22.807], [1.827, 1.914, 17.306], [8.834, 1.313, 21.332], [3.583, 9.149, 22.431], [10.387, 10.206, 18.83], [1.832, 8.003, 22.861], [5.196, 0.932, 19.187], [3.551, 2.815, 17.489], [7.084, 10.399, 20.847], [3.582, 7.675, 21.045], [6.627, 7.053, 14.552], [8.856, 6.248, 19.257], [1.628, 3.719, 18.653], [5.497, 2.188, 17.464], [0.082, 2.433, 21.039], [8.728, 2.2, 17.319], [1.63, 0.886, 19.022], [7.084, 7.676, 21.043], [8.83, 5.191, 22.804], [3.127, 8.774, 15.041], [8.93, 8.076, 15.745], [8.663, 9.053, 19.098], [5.333, 2.749, 22.856], [3.579, 5.148, 20.851], [0.162, 5.026, 18.694], [8.558, 2.382, 15.26], [7.08, 5.15, 20.848], [3.582, 2.426, 21.043], [5.33, 5.19, 22.806], [3.581, 3.897, 22.434], [8.834, 2.75, 22.86], [1.83, 1.315, 21.328], [1.012, 8.522, 15.015], [5.333, 8.0, 22.857], [7.083, 3.897, 22.432], [1.832, 5.192, 22.813], [6.936, 8.412, 17.387], [2.164, 0.349, 15.974], [7.937, 6.024, 15.166], [0.455, 10.274, 15.427], [10.09, 2.349, 15.092], [3.373, 4.099, 14.437], [7.07, 0.776, 17.318], [8.565, 1.046, 14.445], [4.035, 5.68, 17.213], [1.662, 7.5, 17.986], [4.473, 2.683, 14.184], [10.476, 7.013, 15.256], [4.223, 10.214, 19.435], [5.029, 1.821, 12.712], [2.874, 8.083, 17.165], [10.21, 0.981, 14.295], [9.55, 5.658, 14.487], [3.199, 9.483, 13.114]]}, "structure_after_r2SCAN": {"cell_angstrom": [10.5, 10.5, 28.0], "elements": "Si O Si Si Si O O O O Si O O Si O O O O O Si O O Si O O Si Si O Si O Si O O O O Si O O Si O Si O O O Si Si O Si Si Si O Si O O O Si O O O O O O O O Si O O O O O Si O O O Hf Hf Hf Hf Hf Hf O Hf O Hf O O O O O Hf Hf O O O O Hf O O O Hf O O O O O Hf O O O O Hf Hf Hf Hf O O O O O O O O Hf O Hf O O O Hf O O O O Hf O O O O Hf O Hf O O Hf O O O Ga Ga Be O O Be O Be Ga Ga Be O O O O O", "tags": "111101100011101111100011001001100010010001111001001111000110010000110111121221211111212122211222211112121211212212112211112112211122112222221222111111111111111111", "positions_angstrom": [[9.425, 8.439, 11.664], [9.788, 10.008, 11.75], [6.611, 7.749, 11.613], [2.342, 7.359, 9.478], [8.864, 7.868, 6.298], [10.221, 2.06, 11.773], [1.463, 6.263, 10.305], [5.533, 2.681, 6.636], [7.373, 4.471, 5.996], [2.384, 2.802, 8.851], [3.642, 6.788, 14.66], [9.165, 3.711, 10.128], [5.769, 4.979, 11.581], [10.433, 10.126, 8.526], [4.453, 10.191, 10.612], [8.797, 1.063, 9.783], [9.343, 8.004, 10.106], [3.317, 1.758, 9.638], [8.048, 7.455, 9.315], [9.747, 3.645, 5.347], [7.304, 3.575, 8.44], [9.928, 2.061, 5.727], [6.789, 6.177, 11.829], [10.501, 7.384, 12.291], [4.35, 5.27, 8.756], [6.373, 3.944, 7.146], [2.752, 8.379, 10.682], [0.784, 9.171, 7.514], [3.167, 4.187, 8.636], [3.425, 5.49, 13.725], [0.264, 4.636, 11.868], [6.188, 0.344, 5.617], [8.029, 0.079, 7.462], [1.421, 7.861, 8.2], [0.013, 3.386, 10.905], [2.064, 2.247, 7.388], [4.922, 0.519, 7.969], [6.318, 2.064, 11.721], [10.311, 8.581, 6.377], [8.949, 4.845, 6.128], [3.718, 6.763, 8.835], [2.066, 5.973, 12.965], [7.942, 8.344, 12.352], [8.502, 4.501, 8.949], [4.672, 0.886, 9.558], [1.906, 10.106, 6.831], [2.13, 1.106, 6.255], [9.125, 0.938, 11.366], [5.07, 1.144, 6.469], [5.334, 5.141, 7.487], [3.853, 9.111, 11.657], [5.171, 8.231, 12.095], [5.92, 1.71, 10.182], [7.92, 5.876, 9.495], [7.746, 10.481, 5.856], [3.649, 1.097, 5.671], [9.071, 6.394, 5.623], [5.17, 4.953, 10.097], [6.636, 3.65, 11.853], [9.815, 1.931, 7.356], [0.899, 1.515, 5.256], [5.204, 1.837, 15.553], [9.45, 4.824, 7.685], [9.256, 0.728, 8.295], [8.181, 7.773, 7.783], [7.981, 8.925, 5.417], [4.55, 5.189, 12.601], [7.704, 1.262, 12.106], [8.751, 1.072, 5.139], [0.935, 6.099, 11.839], [6.749, 8.11, 10.022], [1.124, 3.078, 9.793], [9.029, 1.025, 19.181], [7.24, 9.036, 22.414], [4.951, 7.414, 17.496], [8.99, 6.452, 21.315], [5.487, 1.2, 21.312], [3.674, 4.48, 18.694], [5.487, 6.449, 21.316], [10.147, 0.236, 16.958], [7.229, 4.779, 18.667], [7.793, 5.831, 17.004], [7.083, 8.668, 15.269], [2.013, 6.239, 19.117], [1.986, 10.33, 22.784], [0.369, 2.665, 16.401], [0.242, 5.043, 20.836], [0.549, 8.305, 18.116], [0.239, 9.038, 22.415], [1.987, 6.45, 21.32], [0.235, 10.292, 20.831], [0.2, 6.103, 17.022], [5.101, 8.812, 15.805], [3.736, 10.287, 20.828], [0.238, 3.786, 22.417], [7.239, 2.313, 21.025], [1.986, 2.636, 22.84], [5.741, 6.287, 19.132], [9.062, 7.468, 17.718], [5.116, 8.928, 18.898], [9.192, 3.687, 18.58], [8.989, 7.887, 22.842], [7.751, 10.248, 14.485], [5.487, 10.328, 22.785], [7.017, 9.861, 18.758], [0.239, 7.568, 21.025], [7.189, 3.297, 17.203], [5.509, 3.628, 18.974], [8.986, 10.329, 22.789], [1.959, 1.804, 17.286], [8.989, 1.2, 21.314], [3.738, 9.036, 22.413], [10.536, 10.081, 18.812], [1.988, 7.89, 22.843], [5.335, 0.836, 19.172], [3.675, 2.703, 17.486], [7.24, 10.286, 20.829], [3.737, 7.562, 21.027], [6.73, 6.832, 14.568], [8.999, 6.149, 19.245], [1.736, 3.596, 18.62], [5.634, 2.105, 17.44], [0.238, 2.32, 21.022], [8.856, 2.094, 17.309], [1.786, 0.758, 18.992], [7.239, 7.563, 21.026], [8.985, 5.078, 22.786], [3.235, 8.704, 15.048], [9.058, 7.933, 15.709], [8.803, 8.949, 19.072], [5.488, 2.636, 22.839], [3.734, 5.035, 20.833], [0.287, 4.916, 18.68], [8.662, 2.249, 15.251], [7.236, 5.037, 20.831], [3.737, 2.313, 21.025], [5.486, 5.078, 22.789], [3.737, 3.785, 22.416], [8.99, 2.637, 22.842], [1.985, 1.202, 21.311], [1.133, 8.381, 15.032], [5.488, 7.887, 22.84], [7.238, 3.784, 22.414], [1.988, 5.079, 22.796], [7.081, 8.32, 17.352], [2.296, 0.222, 15.947], [8.072, 5.838, 15.162], [0.572, 10.137, 15.414], [10.194, 2.199, 15.073], [3.329, 4.011, 14.434], [7.202, 0.696, 17.321], [8.672, 0.9, 14.453], [4.181, 5.573, 17.216], [1.839, 7.412, 18.009], [4.493, 2.648, 14.178], [10.601, 6.868, 15.242], [4.367, 10.121, 19.415], [5.054, 1.813, 12.697], [3.03, 8.001, 17.194], [10.312, 0.834, 14.287], [9.684, 5.513, 14.462], [3.252, 9.437, 13.128]]}, "run_times": ["melt and quench of 2 cells with the learned potential PET-MAD, 64 runs (162 atoms): 2,162 to 5,181 s each on 4 vCPUs (AMD EPYC, Intel Xeon).", "r²SCAN relaxation, 127 runs (162 atoms): 99 to 544 s each on 16 vCPUs (AMD EPYC, Intel Xeon).", "HSE06 single point, 4 runs (162 atoms): 390 to 727 s each on 16 vCPUs (AMD EPYC, Intel Xeon)."]}